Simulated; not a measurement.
{"formula": "Ba4RhSbO8", "space_group": "Cmmm", "property": "point defect", "of": {"defect": "Ba vacancy", "site": ["Ba", "4j", 0, 0.144, 0.5]}, "method": {"name": "r²SCAN supercell at one k-point, searched from several starting structures in PBEsol, corrected for its size, and set against HSE06's band edges", "program": "VASP 6.6.1, with our DFT code for the band edges and the permittivity, and pydefect 0.10.1 for the correction"}, "notes": ["O₂ is taken as no richer than at 1000 K and 1 bar, and all else is at 0 K."], "caution": "Some of these results are doubtful; see the notes after them.", "values": {"host_band_gap_eV": 1.84, "stable_charges": [0, -1, -2], "further_charges_may_be_stable": true, "transition_levels": [{"charges": "0/-1", "above_valence_band_eV": null, "below_conduction_band_eV": null}, {"charges": "-1/-2", "above_valence_band_eV": 1.32, "below_conduction_band_eV": 0.52}], "formation_energy_with_fermi_level_at_valence_band_top_eV": {"0": null, "-1": 2.91, "-2": 4.23}, "formation_energy_with_fermi_level_in_mid_gap_eV": 1.99, "growth_for_these_energies": {"favours_the_defect": "most", "chemical_potentials_from_elements_at_0_K_eV": {"Ba": -4.21}, "in_equilibrium_with": ["solid Ba₅Sb₂O₁₀ (structure by analogy)", "solid Ba₉Rh₈O₂₄ from the Materials Project"]}, "opposite_growth": {"chemical_potentials_from_elements_at_0_K_eV": {"Ba": -3.31}, "in_equilibrium_with": ["elemental Rh", "solid Ba₅Sb₂O₁₀ (structure by analogy)", "solid BaO from the Materials Project"], "adds_to_formation_energy_eV": 0.89}, "unpaired_electrons": {"-1": 1, "-2": 0}}, "structure": {"cell": {"a": 5.76, "b": 13.321, "c": 5.76}, "sites": [["Ba", "4i", 0, 0.3535, 0], ["Ba", "4j", 0, 0.144, 0.5], ["Rh", "2a", 0, 0, 0], ["Sb", "2c", 0.5, 0, 0.5], ["O", "4i", 0, 0.158, 0], ["O", "4j", 0, 0.3509, 0.5], ["O", "8o", 0.2535, 0, 0.2576]], "relaxed_in": "r²SCAN", "starting_structure": "a guess, made by putting other elements into another crystal's structure, and relaxing or resizing it with learned potentials"}, "ground_state": {"method": "r²SCAN", "program": "our DFT code", "energy_above_hull_meV_per_atom": 0, "magnetic_order": "none"}, "notes_on_the_results": {"notes": ["Charges from +2 to −2 were calculated, in a supercell of 84 atoms whose images lie 11.5 Å apart. There, at one mean-value k-point, away from Γ, VASP relaxed 31 defect structures with PBEsol, and then, with r²SCAN, the best at each charge that the defect held. A relaxation stops, often at its first step in the second functional, once it is predicted to gain under 4 meV more in the first or 8 meV in the second, and that gain is counted. One that runs out of steps may have up to 50 meV left. The size correction (after Kumagai and Oba) uses a static permittivity of 12.8 to 15.8 by axis. Of two sites it is on the one that is lowest at a charge of −2, by 0.34 eV in PBEsol. Its other charges were started only there, and on another site its levels may differ.", "Aligned by the mean electrostatic potential, HSE06's valence-band top lies 0.99 eV below r²SCAN's, and its conduction-band bottom 0.44 eV above r²SCAN's, whose gap is 0.42 eV with the supercell's settings. These values leave out spin–orbit coupling, which narrows the ground state's gap by 0.02 eV. Unless it is said below, a deep level stays put while those edges move, so its depth changes by that edge's shift.", "The level (0/−1) isn't given: a further hole may well be held like the one before it, but this method can't show how deeply. It isn't known whether the defect can turn positive.", "At a charge of −2, its 9 nearest O (at first 2.76 to 2.89 Å away) move about 0.1 Å outwards. At a charge of −1, with one unpaired electron and 76% of the atoms' spin on two Rh and two O, its 9 nearest O (at first 2.76 to 2.89 Å away) move about 0.1 Å outwards.", "The following capture's numbers are only for information, and aren't settled, since its level may in truth be shallow. At a charge of −2 the defect can capture a hole from the valence-band top, which frees 1.32 eV. The atoms then move, by 1.1 amu^½ Å in mass-weighted distance, and give 0.30 eV to phonons, so the emission peaks at 1.02 eV. Of that relaxation, 0.20 eV is the correction for the cell's size, mostly for the ions' polarisation beyond it. The motion and its forces are only those within the cell. By the forces that set off that motion, the phonons' mean energy is 49 meV, and so the Huang–Rhys factor is 6.3. That makes the band 0.29 eV wide at half its height in the cold, and 0.33 eV at 300 K. The two states' parabolas cross 0.85 eV up, which is the classical barrier to capture without light. Any error in HSE06's gap passes into these energies.", "At a charge of +2 at least one starting structure didn't settle, or rearranged the whole cell, and is left out. At a charge of 0 or above, the vacancy's holes can bond the anions around it in many ways. So further starting structures brought those anions together, or moved one towards the empty site. The most promising new structures, if any, were also relaxed in r²SCAN, and count where it finds them clearly lower. A still lower one isn't ruled out. Not every starting structure settled in the search for a distortion that traps a hole at a charge of −2, so a lower state at a charge of −1 may have been missed.", "These further numbers aren't settled. By r²SCAN's own states, at 0, −1 and −2, (0/−1) lies 1.08 eV inside the valence band. A carrier in a wide orbital is counted from its band edge there, and moves with it from r²SCAN to HSE06. The energy of so spread a hole depends on the cell. At its one k-point, the perfect crystal's highest filled level lies 0.07 eV below the valence-band top. At a charge of −1 the search for a trapped hole found one that is bound by 0.90 eV, but its level reached the gap's other edge, where this method can't follow it. The distortion that traps the hole costs 0.44 eV, so that its light would peak at 0.50 eV.", "These numbers aren't settled, and are only for information. With the Fermi level at the valence-band top, the formation energy came out at 2.77 eV or less at a charge of 0. A bound isn't a run's energy, but that of the next charge with a weakly bound carrier added.", "The depth of the level (−1/−2) is nearly all the valence-band top's move to HSE06's and the size correction, so it may in truth be shallow.", "The remaining notes are on the crystal's structure and ground state.", "In our tests on compounds of Rh, Ir, Pd, Pt or Au with oxygen or a halogen, so narrow a gap in r²SCAN was typically 45 to 65% narrower than HSE06's, which may itself be too wide."], "on_the_method": {"known_error": "This sort of defect wasn't checked systematically, but donors' levels deeper than 0.1 eV were 0.4 eV from measured ones on average, and anion vacancies' 0.6 eV; formation energies were 0.5 eV off for Schottky and Frenkel pairs, nearly all in halides, and a like calculation of neutral oxygen vacancies was 0.8 eV off."}}, "run_times": {"this_property": ["Our DFT code, r²SCAN single point (14 atoms, 48 k-points): 5 s on 4 vCPUs (AMD EPYC).", "Our DFT code, HSE06 single point with band energies (14 atoms, 90 k-points, bands at 4 k-points): 2.3 min on 16 vCPUs (Intel Xeon).", "Our DFT code, r²SCAN single point with band energies (14 atoms, 90 k-points, bands at 4 k-points): 10 s on 4 vCPUs (AMD EPYC).", "Our DFT code, r²SCAN DFPT Γ-point phonons, permittivity and Born charges with their ground state (14 atoms, 200 k-points, further k-points of its own for the field's response): 98 s on 16 vCPUs (AMD EPYC).", "pydefect, finite-size charge corrections, 25 runs: 2 to 3 s each on 4 vCPUs, summing to 54 s.", "Its runs, timed or not, include those on the perfect crystal, and any on an element, but not those behind its hull of competing phases."]}}